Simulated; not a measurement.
{"formula": "BaDy2CuO5", "space_group": "Pnma", "property": "relaxed structure and ground state", "method": {"name": "revPBE", "program": "our DFT code", "in_general": "The crystal is relaxed with density functional theory in our DFT code, a plane-wave PAW code, using revPBE, a GGA functional, with spin. DFT starts from a learned potential's guess (PET-MAD or PET-OMat) where that lies near the starting structure, and from the starting structure too where the guess goes far. A few collinear magnetic orders are tried wherever a moment survives, and the relaxation keeps the starting symmetry unless such an order lowers it. All this is at 0 K, for perfectly ordered crystals, without zero-point energy, spin–orbit coupling, a Hubbard U or long-range dispersion forces.", "caveats": ["Holding 4f in the core can leave false steps in formation energy against La and Lu, which keep it in the valence. We haven't measured them in revPBE. A frozen 4f shell overstates the lanthanides' contraction. In our r²SCAN tests against measured cells, insulators' volumes were typically 2% too large with Pr or Nd and 1 to 2% too small with Dy to Tm, against 0.5% too large with Y, La or Lu.", "Our PAW files hold the 4f electrons of Dy in the core, as those of a trivalent ion, so its 4f moments and levels are left out unless a method treats that shell by name."]}, "notes": ["Dy is calculated as trivalent, with its 4f electrons held in the core, so their moment and levels are left out. Its PAW file is pslibrary's, regenerated by Quantum ESPRESSO 7.5's atomic code with an added f projector that was set by agreement with VASP.", "Holding 4f in the core can leave false steps in formation energy against La and Lu, which keep it in the valence. We haven't measured them in revPBE. A frozen 4f shell overstates the lanthanides' contraction. In our r²SCAN tests against measured cells, insulators' volumes were typically 2% too large with Pr or Nd and 1 to 2% too small with Dy to Tm, against 0.5% too large with Y, La or Lu."], "values": {"volume_Å3_per_atom": 14.36, "density_g_per_cm3": 7.78, "formation_energy_eV_per_atom": -2.533, "band_gap_eV": 0.87, "least_direct_gap_eV": 0.88, "magnetic_order_without_4f_moments": "antiferromagnetic", "net_spin_moment_without_4f_moments_μB_per_formula_unit": 0.0, "largest_atomic_spin_moment_without_4f_moments_μB": 0.54}, "structure": {"cell": {"a": 12.318, "b": 5.736, "c": 7.317}, "sites": [["Ba", "4c", 0.095, 0.25, 0.0663], ["Dy", "4c", 0.2139, 0.25, 0.611], ["Dy", "4c", 0.4264, 0.25, 0.8958], ["Cu", "4c", 0.3384, 0.25, 0.2782], ["O", "4c", 0.402, 0.25, 0.5844], ["O", "8d", 0.0692, 0.5056, 0.6586], ["O", "8d", 0.2283, 0.0039, 0.3536]], "relaxed_in": "revPBE", "starting_structure": "a measured one from the Crystallography Open Database", "before_relaxation": {"space_group": "Pnma", "cell": {"a": 12.248, "b": 5.66, "c": 7.173}, "sites": [["Ba", "4c", 0.0955, 0.25, 0.0704], ["Dy", "4c", 0.2111, 0.25, 0.6158], ["Dy", "4c", 0.4259, 0.25, 0.8961], ["Cu", "4c", 0.3406, 0.25, 0.285], ["O", "4c", 0.4005, 0.25, 0.5683], ["O", "8d", 0.0643, 0.5044, 0.6628], ["O", "8d", 0.2338, 0.0038, 0.3352]]}}, "measured": ["Measured at an unlisted temperature: a = 12.248 Å, b = 5.660 Å and c = 7.173 Å (Kan et al., Journal of the European Ceramic Society 21, 2593, 2001; COD 1526528). The relaxed volume is 4.0% larger. In the measured cell, the relaxed fractional coordinates put every atom within 0.15 Å of its measured place."], "notes_on_the_results": {"notes": ["Relaxed BaDy₂CuO₅: space group Pnma, 36 atoms in the primitive cell, 14.36 Å³ per atom, 7.78 g/cm³", "Neighbours: Ba has 11 O at 2.62 to 3.34 Å. Dy1 has 7 O (3 at 2.33, 2 at 2.36 and 2 at 2.40 Å). Dy2 has 7 O at 2.30 to 2.42 Å and 1 Cu at 3.00 Å. Cu has 5 O (2 at 2.01, 2 at 2.03 and 1 at 2.37 Å) and 2 Dy at 2.88 and 3.00 Å [CuO₅ square pyramid]. O1 has 2 Dy at 2.30 and 2.33 Å, 1 Cu at 2.37 Å and 3 Ba (1 at 2.62 and 2 at 2.87 Å). O2 and O3 have 1 Cu at 2.01 to 2.03 Å, 3 Dy at 2.32 to 2.42 Å and 2 Ba at 3.02 to 3.34 Å. The shortest Dy–Dy distance is 3.35 Å, Ba–Cu 3.36 Å, Ba–Dy 3.64 Å and Ba–Ba 3.83 Å.", "DFT ends in this structure both from the starting structure and from a learned potential's guess.", "Formation energy: −2.533 eV per atom, from bcc Ba (space group Im-3m), hcp Dy (space group P6_3/mmc), fcc Cu (space group Fm-3m) and O₂ molecules.", "Magnetism: antiferromagnetic, with no net moment. Spins are opposed in half of the Cu–Cu pairs at 5.13 Å and in all at 5.74 Å. The spins form alternating (011) layers, 4.5 Å apart. The moments within atomic spheres, whose radii are about 0.4 of each atom's shortest bond and so grow with it, are Cu ±0.54, O2 ±0.09, O3 ±0.09 μB. Dy's 4f moment is left out, since its 4f electrons are held in the core.", "This is the lowest state found from 14 collinear starts. On the structure relaxed from parallel spins, rougher runs with fewer k-points give the states these energies in meV per Cu, by the share of Cu–Cu pairs that are opposed: this order (half at 5.13 Å, half at 5.88 Å, none at 6.17 Å and all at 7.32 Å), −18.0; half at 5.13 Å, half at 5.88 Å, none at 6.17 Å and none at 7.32 Å, −18.0; none at 5.13 Å, all at 5.88 Å, all at 6.17 Å and none at 7.32 Å, −14.2; half at 5.13 Å, half at 5.88 Å, half at 6.17 Å and all at 7.32 Å, −12.7; all at 5.13 Å, none at 5.88 Å, all at 6.17 Å and none at 7.32 Å, −11.7; parallel, 0. With the full k-points, and relaxed only where that promised a gain, this state lies 18.5 meV per Cu below parallel spins. This order promised next to none, so its structure is the one to which the parallel start relaxed. The list leaves out further states, from −12.7 up.", "Band gap (revPBE): 0.87 eV, indirect. The least direct gap is 0.88 eV. That is in the zone of the magnetic cell, which is twice as large as the crystal's primitive cell and folds its bands."]}, "run_times": {"this_calculation": ["The learned potential PET-OMat, first guess at the structure, which DFT may not use (36 atoms): 8 s on 4 vCPUs (Intel Xeon).", "Our DFT code, revPBE single point, 10 runs (36 atoms): from 14 s (24 k-points, light settings) to 67 s (24 k-points, spin-polarised, light settings) on 4 vCPUs (AMD EPYC), summing to 7.4 min.", "Our DFT code, revPBE single point, 15 runs (spin-polarised): from 26 s (72 atoms, 15 k-points, light settings) to 99 s (72 atoms, 16 k-points, light settings) on 16 vCPUs, summing to 14 min.", "Our DFT code, revPBE relaxation, 2 runs (36 atoms, spin-polarised): 2.1 min (40 k-points, 8 steps) and 2.2 min (24 k-points, 7 steps) on 16 vCPUs.", "Our DFT code, revPBE single point with band energies, 3 runs (72 atoms, 45 k-points, spin-polarised): from 2.2 min (bands at 10 k-points) to 7.7 min (bands at 48 k-points) on 16 vCPUs, summing to 15 min.", "Together these used 9.4 vCPU-hours."]}}